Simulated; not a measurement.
{"formula": "CsRb3In2Br6", "space_group": "C2/m", "property": "spin–orbit splittings at the band edges", "method": {"name": "r²SCAN with spin–orbit coupling", "program": "dft", "known_error": "In our tests on 11 semiconductors with no atom heavier than tellurium, r²SCAN's split-off energies were typically 5% under the measured ones (in Carrier and Wei, arXiv:cond-mat/0403409), while its gaps are usually too narrow, and its spin splittings have had only one test against measurement (Sakano et al., arXiv:1205.3005)."}, "notes": ["The bands, and so the gap, were made self-consistent with spin–orbit coupling, with no atom moved.", "The crystal has an inversion, which with time reversal keeps every level twofold, so no band's spins are split.", "Coordinates of k are in the reciprocal axes of the conventional cell.", "The remaining notes are on the crystal's structure and ground state.", "The gap of a halide in r²SCAN+rVV10 is typically 25 to 35% too narrow, by our tests."], "values": {"r²SCAN_gap_without_the_coupling_eV": 3.37, "r²SCAN_gap_with_the_coupling_eV": 3.34, "valence_top_at": "near k = (0.5, 0.42, 0.42)", "conduction_bottom_at": "zone-boundary point k = (1, 0, −0.5)", "valence_spin_splitting_meV": 0, "valence_spin_splitting_coefficient_α_eV_Å": 0, "conduction_spin_splitting_meV": 0, "conduction_spin_splitting_coefficient_α_eV_Å": 0}, "structure": {"cell": {"a": 21.069, "b": 4.822, "c": 9.67, "beta": 103.91}, "sites": [["Cs", "2a", 0, 0, 0], ["Rb", "2c", 0, 0, 0.5], ["Rb", "4i", 0.3347, 0, 0.1702], ["In", "4i", 0.3302, 0, 0.6647], ["Br", "4i", 0.1719, 0, 0.091], ["Br", "4i", 0.1705, 0, 0.577], ["Br", "4i", 0.4977, 0, 0.7358]], "relaxed_in": "r²SCAN+rVV10", "starting_structure": "a calculated one from the Alexandria database"}, "ground_state": {"method": "r²SCAN+rVV10", "program": "dft", "energy_above_hull_meV_per_atom": 56, "magnetic_order": "none"}, "notes_on_the_results": {"notes": ["Without the coupling, neither edge is a threefold level that lies clear of the other bands, so no split-off energy is given."]}, "run_times": {"this_property": ["r²SCAN single point, 2 runs (12 atoms): 12 s (24 k-points) and 30 s (96 k-points) on 4 vCPUs (Intel Xeon).", "r²SCAN single point with band energies, 2 runs (12 atoms, 24 k-points): 4 s (bands at 32 k-points) and 15 s (bands at 76 k-points) on 16 vCPUs.", "r²SCAN+SOC single point with band energies (12 atoms, 24 k-points, with a search for the band edges over many further k-points): 24 s on 16 vCPUs (Intel Xeon).", "Together these used 14 vCPU-minutes."]}}